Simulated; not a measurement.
{"formula": "SrPd3S4", "space_group": "Pm-3n", "property": "optical response and colour of a metal", "method": {"name": "r²SCAN", "program": "dft", "known_error": "In our tests on 21 metals, its reflectance near 633 nm missed the measured one by 4 percentage points in the median, but by 19 to 28 in copper, TiN and AuAl₂, and in an earlier test by 38 in VN."}, "notes": ["The spectrum is that of independent particles, without local fields or spin–orbit coupling. The free electrons' damping isn't calculated, but taken as 0.1 eV. The transitions between bands are smeared by 0.1 eV, and their lifetimes, which would smooth peaks and dips, are left out.", "A reflectance is a flat surface's at normal incidence, and the colour is that of its mirror reflection in daylight. They and ε are means over polarisations. The film is free-standing and has that mean ε, and the sunlight is AM1.5G. The sphere is far smaller than the wavelength, and a value for a range is a mean over photon energy."], "caution": "Some of these results are doubtful; see the notes after them.", "values": {"unscreened_plasma_energy_of_free_electrons_eV": null, "lowest_plasmon_eV": null, "interband_onset_eV": null, "reflectance_percent": {"450 nm": 42, "550 nm": 40, "633 nm": 44, "650 nm": 46}, "permittivity_at_633_nm": {"ε1": 3.7, "ε2": 14}, "interband_ε2": {"0.5 eV": 8.9, "0.75 eV": 7.9, "1 eV": 16, "1.25 eV": 14, "1.5 eV": 13, "2 eV": 13, "3 eV": 9.2, "5 eV": 4.7}, "colour_CIELAB": {"L*": 70, "a*": 0, "b*": -1, "C*": 1}, "sunlight_absorbed_by_an_opaque_piece_percent": 58, "daylight_through_a_10_nm_film_percent": 34, "absorption_of_a_small_sphere_in_water_um2_per_um3": {"400 to 700 nm": 17, "700 to 1350 nm": 4.0}, "mean_interband_ε2_from_800_to_2500_nm": 12}, "structure": {"cell": {"a": 6.744}, "sites": [["Sr", "2a", 0, 0, 0], ["Pd", "6c", 0.25, 0, 0.5], ["S", "8e", 0.25, 0.25, 0.25]], "relaxed_in": "r²SCAN", "starting_structure": "a calculated one from the Open Quantum Materials Database"}, "ground_state": {"method": "r²SCAN", "program": "dft", "energy_above_hull_meV_per_atom": 44, "magnetic_order": "none"}, "notes_on_the_results": {"notes": ["In this method it is a semimetal, whose few free carriers depend on how the Fermi level is smeared. Their plasma energy comes out about 0.5 eV, which is too rough to count as a value, and the plasmon gets none either.", "Up to 8 eV, the mean ε₂ of the transitions between bands has local peaks of 16 at 1.1 eV, 19 at 1.8 eV and 6.7 at 7.2 eV. It is already over 1 at 0.3 eV, the lowest energy that is looked at, so no onset is given.", "The absorption of a small sphere of it in water has no strong, clear peak between 0.5 and 5 eV, but rises to 54 μm² per μm³ by 5 eV. The sphere's plasmon needs ε₁ near −3.5 and a small ε₂.", "The remaining notes are on the crystal's structure and ground state.", "The ground state's bands, in r²SCAN, touch or overlap only slightly, and that functional can close a real gap."]}, "run_times": {"this_property": ["r²SCAN single point with independent-particle optics (16 atoms, 256 k-points, 218 bands, k·p interpolation between the k-points): 1.7 min on 4 vCPUs (AMD EPYC)."]}}